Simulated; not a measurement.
{"formula": "TlPb2SbO6", "space_group": "C2/c", "property": "Mössbauer parameters", "of": {"nucleus": "121Sb"}, "method": {"name": "r²SCAN", "program": "dft", "known_error": "In our tests its isomer shifts missed 16 measured ones by 0.5 mm/s on average, and its quadrupole couplings missed 83 measured ones of various elements, three of them Sb's, by 10% in the median."}, "notes": ["The parameters are for atoms at rest. Velocities are for the γ ray of 37.13 keV. The coupling is eQVzz, for the ground level's tabulated quadrupole moment Q of −543 mb (Stone, IAEA, INDC(NDS)-0833, 2021).", "The isomer shift is against InSb, from the density at the nucleus by a straight line that is fitted to the measured shifts of 16 sites. In our tests that line put InSb itself at +0.47 mm/s, and not at zero. How well it ranks similar crystals hasn't been tested.", "Spin–orbit coupling is left out, which can move the gradients at and beside Tl, Pb and Sb. In our tests it moved some heavy elements' by next to nothing, and Bi's in Bi₂Se₃ by over half.", "The remaining notes are on the crystal's structure and ground state.", "The gap in r²SCAN is typically 20 to 30% too narrow, by our tests."], "structure": {"cell": {"a": 10.149, "b": 5.796, "c": 10.214, "beta": 107.19}, "sites": [["Tl", "4e", 0, 0.2535, 0.25], ["Pb", "8f", 0.1304, 0.228, 0.6232], ["Sb", "4c", 0.25, 0.25, 0], ["O", "8f", 0.0945, 0.192, 0.0801], ["O", "8f", 0.154, 0.0468, 0.8453], ["O", "8f", 0.1649, 0.4653, 0.3956]], "relaxed_in": "r²SCAN", "starting_structure": "a calculated one from the Open Quantum Materials Database"}, "values": {"sites": {"Sb": {"isomer_shift_mm_per_s": 7.59, "quadrupole_coupling_mm_per_s": 2.65, "Vzz_1e21_V_per_m2": -6.05, "asymmetry": 0.8, "Vzz_axis": "towards a neighbouring O"}}}, "ground_state": {"method": "r²SCAN", "program": "dft", "energy_above_hull_meV_per_atom": 58, "magnetic_order": "none"}, "notes_on_the_results": {"notes": ["By Löwdin's projections, Sb's valence shell holds 1.01 s and 1.79 p electrons, of which the p orbital along the axis of Vzz holds 0.60 electrons, and the two across it 0.60 each on average. These counts move charge from anions to cations, so they compare only between sites with like neighbours, and to about 0.03 electron. In our tests an imbalance of under 0.2 electron followed the gradient poorly. In a few test crystals an s electron was worth about −19 mm/s of shift, and a p electron +1."]}, "run_times": {"this_property": ["r²SCAN single point with electric field gradients (20 atoms, 147 k-points): 5 s on 16 vCPUs (AMD EPYC).", "r²SCAN single point (20 atoms, 147 k-points): 13 s on 16 vCPUs (Intel Xeon).", "Together these used 4.8 vCPU-minutes."]}}